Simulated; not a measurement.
{"formula": "Ni3Pt13", "space_group": "Amm2", "property": "band gap", "method": {"name": "HSE06, without phonons or spin–orbit coupling", "program": "dft", "known_error": "In our tests HSE06 closed several narrow gaps, of up to 0.3 eV, and an optical one of 0.75 eV. A zero can also be false where the real crystal has a lower symmetry."}, "notes": ["The remaining notes are on the crystal's structure and ground state.", "r²SCAN can give a metal moments that are too large, or that the real one lacks, and can choose the wrong order."], "values": {"band_gap_eV": 0.0}, "structure": {"cell": {"a": 7.758, "b": 7.778, "c": 7.756}, "sites": [["Ni", "2a", 0, 0, 0], ["Ni", "4c", 0.2497, 0, 0.2507], ["Pt", "2a", 0, 0, 0.4912], ["Pt", "2b", 0.5, 0, 0.0093], ["Pt", "2b", 0.5, 0, 0.4981], ["Pt", "4c", 0.2445, 0, 0.752], ["Pt", "4d", 0, 0.242, 0.246], ["Pt", "4e", 0.5, 0.248, 0.2526], ["Pt", "8f", 0.2455, 0.2457, 0.001]], "relaxed_in": "r²SCAN", "starting_structure": "a calculated one from the Alexandria database"}, "ground_state": {"method": "r²SCAN", "program": "dft", "energy_above_hull_meV_per_atom": 23, "band_gap_eV": 0.0, "band_gap_with_spin_orbit_eV": 0.0, "magnetic_order": "ferromagnetic"}, "notes_on_the_results": {"notes": ["Neither spin has a gap at the Fermi level in HSE06."]}, "run_times": {"this_property": ["HSE06 single point with band energies (16 atoms, 64 k-points, bands at 9 k-points, spin-polarised): 23 min on 16 vCPUs (AMD EPYC).", "HSE06 single point (16 atoms, 64 k-points, spin-polarised): 8.8 min on 16 vCPUs (AMD EPYC).", "Together these used 8.6 vCPU-hours."]}}